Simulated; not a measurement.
{"formula": "Sc2HfZr", "space_group": "R3m", "property": "electric field gradients and quadrupole couplings", "method": {"name": "r²SCAN", "program": "dft", "known_error": "In our tests on 74 crystals, none a known magnet or with a U, 83 quadrupole couplings lay typically 10% from the measured ones, but small ones can be far off, and in four salts with nearly degenerate d orbitals Fe's Mössbauer splittings were mostly 1.6 to 3 times too large."}, "notes": ["The gradients are for atoms at rest. Vzz is the tensor's principal value of largest size. A coupling is the size of eQVzz/h, for the isotope's tabulated quadrupole moment Q (Stone, IAEA, INDC(NDS)-0833, 2021). A site's number counts its element's sites in the structure's order.", "Spin–orbit coupling is left out, which can move the gradients at and beside Hf. In our tests it moved some heavy elements' by next to nothing, and Bi's in Bi₂Se₃ by over half.", "The gradients are those of the magnetic state, whose order, uneven filling of the orbitals or slight distortion can give a site a gradient or an asymmetry that the structure's symmetry forbids. Where it makes a site's atoms differ, the largest is given. An NQR line leaves out the hyperfine field of that order, which would split it."], "caution": "Some of these results are doubtful; see the notes after them.", "values": {"sites": {"Sc1": {"Vzz_1e21_V_per_m2": -1.13, "asymmetry": 0.0, "Vzz_axis": "along c", "isotope": "45Sc", "quadrupole_coupling_size_MHz": 6.02, "highest_NQR_line_MHz": 1.29}, "Sc2": {"Vzz_1e21_V_per_m2": -0.67, "asymmetry": 0.0, "Vzz_axis": "along c", "isotope": "45Sc", "quadrupole_coupling_size_MHz": 3.57, "highest_NQR_line_MHz": 0.766}, "Hf": {"Vzz_1e21_V_per_m2": 15.6, "asymmetry": 0.0, "isotope": "177Hf", "quadrupole_coupling_size_MHz": 1268, "highest_NQR_line_MHz": 272}, "Zr": {"Vzz_1e21_V_per_m2": 2.99, "asymmetry": 0.0, "isotope": "91Zr", "quadrupole_coupling_size_MHz": 12.7, "highest_NQR_line_MHz": 3.82}}}, "structure": {"cell": {"a": 3.226, "c": 31.294}, "sites": [["Sc", "3a", 0, 0, 0], ["Sc", "3a", 0, 0, 0.1642], ["Hf", "3a", 0, 0, 0.416], ["Zr", "3a", 0, 0, 0.5814]], "relaxed_in": "r²SCAN", "starting_structure": "a calculated one from the Alexandria database"}, "ground_state": {"method": "r²SCAN", "program": "dft", "energy_above_hull_meV_per_atom": 69, "magnetic_order": "antiferromagnetic", "kind_of_order_is_decided_in_this_method": false}, "notes_on_the_results": {"notes": ["At Hf and Zr, a coarser mesh of k-points may change the gradient by up to a quarter, or by 0.04 × 10²¹ V/m² where it is small.", "The remaining notes are on the crystal's structure and ground state.", "The magnetic order is undecided, since the lowest states are too close to rank with confidence. DFT often gives a metal weak moments that the real one lacks, so this one's may not be real."]}, "run_times": {"this_property": ["r²SCAN single point with electric field gradients, 2 runs (8 atoms, spin-polarised): 2.6 min (1,024 k-points) and 2.8 min (2,700 k-points) on 16 vCPUs (AMD EPYC)."]}}